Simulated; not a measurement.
{"series": "Guests put into the same voids of amorphous W₄N, in which only the guest changes", "guest": "Si", "host": "amorphous W₄N", "what": "One extra Si atom, put in turn into each cell's roomiest void and the roomiest that lies 4.5 Å or more from that, and the lowest way that was found out of the place in which it comes to rest. That can be the site of a host atom, which it has pushed away. These are single hops, often uphill or with neighbours moving too, and not a path across the film.", "method": "Plane-wave PAW DFT in our DFT code, in neutral cells at the host's own lattice, with a Gaussian smearing of 0.1 eV and no vibrational terms. r²SCAN relaxed the atoms to about 0.025 eV/Å, and ran climbing-image elastic bands to 0.06, at the one k-point (¼, ¼, ¼) and without the program's default test that a top has only one unstable direction. Its energies are single points with a search for lower electronic states, on a shifted 2×2×2 mesh, with a smooth cutoff centred on 510 eV, and are extrapolated to no smearing. PBEsol and RPBE have the same structures, scaled to the host's volume in that functional, with no relaxation or search of their own, so a very low barrier can come out negative. They start from r²SCAN's state, or for a foreign guest from V to Ni afresh, with a moment on it.", "search": "The learned potential PET-MAD-S 1.6 let the guest fall, up to six times, to any lower state that it found within 2 Å or behind a barrier under 0.3 eV. It then pulled it in up to 16 directions until it rested in a well 2 Å or more away, and relaxed up to six of those paths. r²SCAN ran up to four of the lowest. From r²SCAN's start, another learned potential then made bands to up to 32 points around the guest, and r²SCAN ran up to three of the lowest. Where r²SCAN met a lower start, both searches proposed again from there, for up to six rounds in all. r²SCAN's lowest band from the last start that moves the guest 1.8 Å or more is given, with any that ends in a well preferred. In 1 of the voids a like guest's result pointed to a much lower path or site, so its path, or its whole structure with this guest in its place, was tried too, with more rounds from any lower start. ", "definitions": "The solution energy is the cell's with the guest, less the host's and that of an atom of the guest's element. Where the host relaxed to a lower state once the guest was taken out, that state is the reference (host_settled_by_eV). The barrier is the path's top over its start, and the top over the element is the sum of those two. Any settling of the glass along the path counts in its top and end. Where the guest's resting place includes the chief moves of a still lower state, which the same cell reached once a guest was taken out in another run, that one is the reference (host_settled_in_another_run_by_eV). An element's reference is its crystal, relaxed in each functional: diamond-type Si. A rate is (kT/h) exp(−barrier/kT), with that prefactor assumed, for a guest that is already at the start. It ignores the hop back, and so is no rate of diffusion. Neighbours lie within 0.45 Å of the sum of the two covalent radii. Charges and volumes are Bader's, and are null where the program warned of unstable basins at or beside the guest, and for Be, whose charges proved erratic. Moments are Hirshfeld's, and in a host that is otherwise no magnet a small one on the cell alone may be an artefact. atoms_near lists those within 3.6 Å of the guest, by their x, y and z from it in Å. band is at the one k-point, and gives each image's distance of the guest from its start in Å, and its energy in eV. Of the other bands, an unfinished one was usually stopped as too high, so its top is no saddle, and one to no well ends under 0.05 eV below its top. band's_warnings are the program's own codes. estimated_change_at_a_relaxed_volume_eV comes from the pressures and the bulk modulus, and isn't included in any value.", "lab_check": "This missed its check. It rests on three loose measurements of Cu's activation energy, with a mark of 25% on average. The last probably includes the energy of solution, and our mean top over the element is 58% under it. We found no value that we could use for amorphous Ta–N, Ta–Si–N, Ti–Si–N, W–N or a carbide. In 32 scored cases in metallic glasses the same barrier was on average 53% off, and too low in all. So these single hops' barriers and rates shouldn't be taken for those of long-range diffusion. No solution energy was checked.", "known_errors": "Sites differ, so in nitrides and carbides a case's mean solution energy has a standard error of about 0.24 eV (34% of its typical size), and its mean barrier one of 0.23 eV (18%). In other hosts those are 0.16 eV (26%) and 0.18 eV (16%). A missed path leaves a barrier too high, and a missed site leaves a solution energy too high and usually its barrier too low. A settling of the glass that no run exposed counts as binding, and leaves a solution energy too low. The later rounds of the search lowered the first round's top by over 0.1 eV in 161 of 791 voids. In 5% of hops the motion across the top is chiefly the host's, so the barrier of the guest's own step may differ. In 15 cases, a search twice as hard from another seed moved 90 solution energies by a mean of 0.24 eV (31% of their mean size): 22 down and 14 up by over 0.1 eV, and at worst by 2.0. It moved 88 barriers by a mean of 0.29 eV (22% of their mean size): 22 down and 24 up by over 0.1 eV, and at worst by 2.5. It moved those 15 cases' mean barriers by a mean of 0.16 eV (12% of their mean size). Going from the one k-point to the mesh moved 1309 barriers of voids and vacancies by a mean of 0.05 eV (5% of their mean size), and a 3×3×3 mesh then moved 16 voids' barriers by a mean of 0.02 eV (1% of their mean size). VASP's r²SCAN, on the same structures, differed from 23 barriers by a mean of 0.005 eV (0.5% of their mean size). The test of a top's order left 13 voids' barriers unchanged, 12 of them in metallic glasses. Three more, in trial cells of nitrides, gave no comparison, as the repeat found a lower start. No larger cell was tried.", "the_host": {"cells": "3 periodic cells with no surface, chosen from four or five for a low energy and no strong Bragg peak, though so small a cell can be partly ordered or demixed. Learned potentials quenched them from the melt (NEP89, under 1 GPa, at about 200 and 600 K/ps; PET-MAD-S 1.6 at about 1000 K/ps), with springs to keep hot anions from pairing. The learned PET-MAD-S 1.6 annealed each briefly and kept whichever of 550 or more local disturbances, swaps of unlike atoms among them, lowered it, and r²SCAN relaxed it to about zero stress. Such a glass can still settle further, and a deposited film can be more porous, less pure or crystalline.", "atoms_in_a_cell": {"N": 20, "W": 80}, "in_r²SCAN_without_spin": {"density_g_cm3": 17.42, "one_cell's_rough_bulk_modulus_GPa": 300, "states_at_the_Fermi_level_per_eV_and_atom": 0.53, "mean_Bader_charges_e": {"N": -1.56, "W": 0.39}}}, "over_the_voids": {"solution_energy_eV": {"count": 6, "r²SCAN's_range": [-1.21, 1.59], "r²SCAN's_standard_error": 0.43, "methods'_agreement_beyond_0.05_eV": {"on_each_member's_sign": {"agree": 6, "disagree": 0}, "on_each_pair's_order": {"agree": 14, "disagree": 0, "too_close_to_tell": 1}}}, "barrier_eV": {"count": 6, "r²SCAN's_range": [0.73, 3.0], "r²SCAN's_standard_error": 0.36, "methods'_agreement_beyond_0.05_eV": {"on_each_member's_sign": {"agree": 6, "disagree": 0}, "on_each_pair's_order": {"agree": 14, "disagree": 0, "too_close_to_tell": 1}}}, "top_over_the_element_eV": {"count": 6, "r²SCAN's_range": [0.76], "r²SCAN's_standard_error": 0.31, "methods'_agreement_beyond_0.05_eV": {"on_each_member's_sign": {"agree": 6, "disagree": 0}, "on_each_pair's_order": {"agree": 13, "disagree": 1, "too_close_to_tell": 1}}}}, "voids": [{"cell": 1, "solution_energy_eV": {"PBEsol": 0.72, "RPBE": 0.87}, "barrier_eV": {"PBEsol": 1.39, "RPBE": 1.34}, "top_over_the_element_eV": {"PBEsol": 2.1, "RPBE": 2.21}, "end_over_start_eV": {"PBEsol": 0.23, "RPBE": 0.26}, "log10_of_the_hop's_rate_per_s": {"100 °C": {"r²SCAN": -7.9, "PBEsol": -5.8, "RPBE": -5.2, "spread": 2.7}, "400 °C": {"r²SCAN": 1.6, "PBEsol": 2.8, "RPBE": 3.1, "spread": 1.5}}, "in_r²SCAN": {"start's_distance_from_the_void_Å": 0.9, "at_the_start": {"neighbours": {"N": {"count": 1, "shortest_Å": 1.79, "mean_Å": 1.79}, "W": {"count": 10, "shortest_Å": 2.39, "mean_Å": 2.69}}, "charge_e": 0.36, "volume_Å³": 10.4, "moment_μB": 0.0}, "host_atoms_displaced_over_1_Å_at_the_start": {}, "rise_in_the_cell's_pressure_on_insertion_GPa": 2.53, "estimated_change_at_a_relaxed_volume_eV": {"solution_energy": -0.1, "barrier": -0.01}, "at_the_top": {"neighbours": {"N": {"count": 1, "shortest_Å": 1.8, "mean_Å": 1.8}, "W": {"count": 9, "shortest_Å": 2.32, "mean_Å": 2.7}}, "charge_e": 0.4, "volume_Å³": 10.8, "moment_μB": 0.0}, "moving_most_across_the_top": "the guest", "at_the_end": {"neighbours": {"N": {"count": 1, "shortest_Å": 1.89, "mean_Å": 1.89}, "W": {"count": 8, "shortest_Å": 2.39, "mean_Å": 2.55}}, "charge_e": 0.06, "volume_Å³": 11.4, "moment_μB": 0.0}, "jump_Å": 2.29, "neighbours_left_behind": 6, "other_atoms_that_moved_over_1_Å": ["W 1.4", "N 1.3", "W 1.0"], "band": [[0.0, 0.0], [0.2, 0.32], [0.7, 1.02], [1.5, 1.41], [2.1, 1.01], [2.3, 0.86], [2.3, 0.43], [2.3, 0.2]], "other_bands'_tops_eV": ["1.41", "1.41", "2.43 (unfinished)"], "moved_with_spin": false, "rise_in_the_cell's_pressure_from_start_to_top_GPa": 0.16}}, {"cell": 1, "doubts": ["Some of these results are doubtful; see the notes after them."], "solution_energy_eV": {"r²SCAN": 1.59, "PBEsol": 1.31, "RPBE": 1.58}, "barrier_eV": {"r²SCAN": 0.73, "PBEsol": 0.65, "RPBE": 0.64}, "top_over_the_element_eV": {"r²SCAN": 2.32, "PBEsol": 1.97, "RPBE": 2.22}, "end_over_start_eV": {"r²SCAN": 0.06, "PBEsol": 0.06, "RPBE": -0.03}, "log10_of_the_hop's_rate_per_s": {"100 °C": {"r²SCAN": 3.1, "PBEsol": 4.0, "RPBE": 4.3, "spread": 1.2}, "400 °C": {"r²SCAN": 7.7, "PBEsol": 8.2, "RPBE": 8.4, "spread": 0.7}}, "host_settled_by_eV": {"r²SCAN": 0.12}, "in_r²SCAN": {"start's_distance_from_the_void_Å": 0.4, "at_the_start": {"neighbours": {"N": {"count": 2, "shortest_Å": 1.9, "mean_Å": 1.92}, "W": {"count": 8, "shortest_Å": 2.34, "mean_Å": 2.65}}, "charge_e": 0.89, "volume_Å³": 9.1, "moment_μB": 0.0}, "host_atoms_displaced_over_1_Å_at_the_start": {"N": 2}, "rise_in_the_cell's_pressure_on_insertion_GPa": 1.96, "estimated_change_at_a_relaxed_volume_eV": {"solution_energy": -0.08, "barrier": -0.03}, "at_the_top": {"neighbours": {"N": {"count": 2, "shortest_Å": 1.78, "mean_Å": 1.81}, "W": {"count": 9, "shortest_Å": 2.32, "mean_Å": 2.74}}, "charge_e": 1.19, "volume_Å³": 8.8, "moment_μB": 0.0, "atoms_near": "N 1.53 0.82 0.43; N -1.11 1.24 -0.79; W -1.30 -1.86 -0.45; W 1.97 -1.41 0.60; W -1.85 1.36 1.18; W -0.48 0.31 -2.62; W 0.78 1.01 2.38; W 0.54 2.66 -0.23; W 2.45 0.86 -1.47; W -0.05 -2.11 2.18; W 1.69 -1.66 -1.99; W -2.70 -1.17 1.57; W -3.14 0.30 -1.22"}, "moving_most_across_the_top": "the guest", "at_the_end": {"neighbours": {"N": {"count": 1, "shortest_Å": 1.78, "mean_Å": 1.78}, "W": {"count": 8, "shortest_Å": 2.3, "mean_Å": 2.55}}, "charge_e": 0.38, "volume_Å³": 10.2, "moment_μB": 0.0}, "jump_Å": 3.13, "neighbours_left_behind": 8, "other_atoms_that_moved_over_1_Å": ["W 1.0"], "band": [[0.0, 0.0], [0.6, 0.72], [1.1, 0.67], [1.0, 0.71], [1.3, 0.51], [1.6, 0.5], [2.2, -0.15], [2.8, -1.05], [2.8, -0.68], [3.0, 0.11], [3.1, -0.03]], "band's_warnings": ["neb_end_point"], "other_bands'_tops_eV": ["0.86 (unfinished)", "1.03 (unfinished)", "1.03 (unfinished)", "1.44 (unfinished)", "1.24 (unfinished)"], "moved_with_spin": false, "rise_in_the_cell's_pressure_from_start_to_top_GPa": 0.41}, "notes_on_the_results": {"doubts": ["Between its ends the band dips 1.0 eV below both, so the barrier isn't that of leaving the lowest state on the way."]}}, {"cell": 2, "doubts": ["Some of these results are doubtful; see the notes after them."], "solution_energy_eV": {"r²SCAN": 0.62, "PBEsol": 0.47, "RPBE": 0.71}, "barrier_eV": {"PBEsol": 2.38, "RPBE": 2.23}, "top_over_the_element_eV": {"PBEsol": 2.85, "RPBE": 2.95}, "end_over_start_eV": {"PBEsol": 2.32, "RPBE": 2.12}, "log10_of_the_hop's_rate_per_s": {"100 °C": {"r²SCAN": -19.4, "PBEsol": -19.2, "RPBE": -17.2, "spread": 2.2}, "400 °C": {"r²SCAN": -4.8, "PBEsol": -4.6, "RPBE": -3.6, "spread": 1.2}}, "host_settled_in_another_run_by_eV": {"r²SCAN": 0.21}, "in_r²SCAN": {"start's_distance_from_the_void_Å": 0.5, "at_the_start": {"neighbours": {"W": {"count": 8, "shortest_Å": 2.4, "mean_Å": 2.48}}, "charge_e": -0.69, "volume_Å³": 12.8, "moment_μB": 0.0}, "host_atoms_displaced_over_1_Å_at_the_start": {"N": 2, "W": 4}, "rise_in_the_cell's_pressure_on_insertion_GPa": 1.9, "estimated_change_at_a_relaxed_volume_eV": {"solution_energy": -0.12, "barrier": -0.13}, "at_the_top": {"neighbours": {"W": {"count": 8, "shortest_Å": 2.31, "mean_Å": 2.53}}, "charge_e": -0.41, "volume_Å³": 13.1, "moment_μB": 0.0, "atoms_near": "W -1.53 0.65 1.60; W 0.82 -2.08 -0.76; W 1.57 1.79 0.49; W 1.41 0.52 -1.92; W -1.56 -1.91 0.61; W -1.02 -0.77 -2.25; W -1.25 2.01 -1.10; W 2.14 -0.62 1.91; W 0.65 -2.93 1.95"}, "moving_most_across_the_top": "W, 7.0 Å from the guest", "at_the_end": {"neighbours": {"W": {"count": 8, "shortest_Å": 2.28, "mean_Å": 2.51}}, "charge_e": -0.37, "volume_Å³": 12.7, "moment_μB": 0.0}, "jump_Å": 2.61, "neighbours_left_behind": 4, "other_atoms_that_moved_over_1_Å": ["W 1.3"], "band": [[0.0, 0.0], [0.1, 0.47], [0.9, 1.79], [1.8, 1.98], [2.1, 1.99], [2.5, 2.2], [2.6, 2.26], [2.6, 2.08]], "other_bands'_tops_eV": ["2.26", "2.92", "2.20 (to no well)", "2.59 (unfinished)", "2.87 (unfinished)", "3.16 (unfinished)"], "moved_with_spin": false, "rise_in_the_cell's_pressure_from_start_to_top_GPa": 1.19}, "notes_on_the_results": {"doubts": ["The motion across the top is chiefly that of other atoms, so the barrier of the hopping atom's own step may differ."]}}, {"cell": 2, "solution_energy_eV": {"r²SCAN": 0.89, "PBEsol": 0.6, "RPBE": 0.77}, "barrier_eV": {"r²SCAN": 0.87, "PBEsol": 0.75, "RPBE": 0.73}, "top_over_the_element_eV": {"r²SCAN": 1.77, "PBEsol": 1.35, "RPBE": 1.49}, "end_over_start_eV": {"r²SCAN": -2.47, "PBEsol": -2.22, "RPBE": -2.37}, "log10_of_the_hop's_rate_per_s": {"100 °C": {"r²SCAN": 1.1, "PBEsol": 2.7, "RPBE": 3.1, "spread": 2.0}, "400 °C": {"r²SCAN": 6.6, "PBEsol": 7.5, "RPBE": 7.7, "spread": 1.1}}, "in_r²SCAN": {"start's_distance_from_the_void_Å": 1.1, "at_the_start": {"neighbours": {"N": {"count": 1, "shortest_Å": 1.89, "mean_Å": 1.89}, "W": {"count": 8, "shortest_Å": 2.47, "mean_Å": 2.7}}, "charge_e": 0.38, "volume_Å³": 11.8, "moment_μB": 0.0}, "host_atoms_displaced_over_1_Å_at_the_start": {"N": 1, "W": 1}, "rise_in_the_cell's_pressure_on_insertion_GPa": 2.89, "estimated_change_at_a_relaxed_volume_eV": {"solution_energy": -0.13, "barrier": -0.01}, "at_the_top": {"neighbours": {"N": {"count": 1, "shortest_Å": 2.07, "mean_Å": 2.07}, "W": {"count": 8, "shortest_Å": 2.43, "mean_Å": 2.67}}, "charge_e": 0.33, "volume_Å³": 11.3, "moment_μB": 0.0}, "moving_most_across_the_top": "W, 2.4 Å from the guest", "at_the_end": {"neighbours": {"W": {"count": 8, "shortest_Å": 2.41, "mean_Å": 2.58}}, "charge_e": -0.47, "volume_Å³": 14.0, "moment_μB": 0.0}, "jump_Å": 2.72, "neighbours_left_behind": 6, "other_atoms_that_moved_over_1_Å": ["W 1.8", "N 1.3"], "band": [[0.0, 0.0], [0.3, 0.16], [0.6, 0.92], [0.6, 0.11], [0.6, 0.03], [0.6, 0.65], [1.2, 0.62], [1.8, 0.05], [2.4, -1.27], [2.7, -1.91], [2.7, -2.45]], "other_bands'_tops_eV": ["1.01", "1.90 (unfinished)", "2.05 (unfinished)", "2.05 (unfinished)", "2.48 (unfinished)"], "moved_with_spin": false, "rise_in_the_cell's_pressure_from_start_to_top_GPa": 0.14}}, {"cell": 3, "doubts": ["Some of these results are doubtful; see the notes after them."], "solution_energy_eV": {"r²SCAN": -0.61, "PBEsol": -0.84, "RPBE": -0.44}, "barrier_eV": {"r²SCAN": 1.38, "PBEsol": 1.3, "RPBE": 1.31}, "top_over_the_element_eV": {"r²SCAN": 0.76, "PBEsol": 0.46, "RPBE": 0.88}, "end_over_start_eV": {"r²SCAN": 0.19, "PBEsol": 0.01, "RPBE": 0.09}, "log10_of_the_hop's_rate_per_s": {"100 °C": {"r²SCAN": -5.7, "PBEsol": -4.7, "RPBE": -4.8, "spread": 1.0}, "400 °C": {"r²SCAN": 2.8, "PBEsol": 3.4, "RPBE": 3.3, "spread": 0.6}}, "host_settled_by_eV": {"r²SCAN": 0.28}, "in_r²SCAN": {"start's_distance_from_the_void_Å": 1.7, "at_the_start": {"neighbours": {"N": {"count": 2, "shortest_Å": 1.81, "mean_Å": 1.92}, "W": {"count": 8, "shortest_Å": 2.41, "mean_Å": 2.66}}, "charge_e": 0.78, "volume_Å³": 10.2, "moment_μB": 0.0, "atoms_near": "N -1.31 0.79 -0.95; N -1.40 -1.02 1.08; W 1.66 -1.19 -1.27; W -0.18 0.80 2.38; W 1.96 1.64 0.17; W 0.21 -2.18 1.51; W -0.53 2.64 -0.24; W 0.17 1.11 -2.49; W -2.51 0.73 0.89; W 2.24 -0.49 1.82; N 0.29 -0.90 -2.84"}, "host_atoms_displaced_over_1_Å_at_the_start": {"W": 2}, "rise_in_the_cell's_pressure_on_insertion_GPa": 1.41, "estimated_change_at_a_relaxed_volume_eV": {"solution_energy": -0.04, "barrier": 0.0}, "at_the_top": {"neighbours": {"N": {"count": 2, "shortest_Å": 1.83, "mean_Å": 2.0}, "W": {"count": 7, "shortest_Å": 2.41, "mean_Å": 2.66}}, "charge_e": 0.71, "volume_Å³": 11.0, "moment_μB": 0.0, "atoms_near": "N -1.41 0.71 -0.92; N -1.49 -1.06 1.16; W 1.70 -1.20 -1.21; W -0.29 0.67 2.40; W 1.92 1.60 0.48; W -0.51 2.55 -0.42; W 0.12 -2.23 1.51; N 0.27 -0.95 -2.53; W -2.61 0.65 0.85; W 2.17 -0.59 1.95; W -1.12 0.40 -2.98; N 0.00 2.55 -2.44"}, "moving_most_across_the_top": "W, 3.2 Å from the guest", "at_the_end": {"neighbours": {"W": {"count": 7, "shortest_Å": 2.46, "mean_Å": 2.56}}, "charge_e": -0.42, "volume_Å³": 14.7, "moment_μB": 0.0}, "jump_Å": 2.24, "neighbours_left_behind": 6, "other_atoms_that_moved_over_1_Å": ["W 1.9", "N 1.0"], "band": [[0.0, 0.0], [0.0, 0.29], [0.2, 0.27], [0.1, 1.37], [0.1, 0.03], [0.2, 0.2], [0.3, 0.6], [1.3, 0.69], [1.7, 0.5], [2.0, 0.46], [2.2, 0.35]], "band's_warnings": ["neb_end_point"], "other_bands'_tops_eV": ["1.48", "1.59", "1.75 (unfinished)", "2.06 (unfinished)", "2.42 (unfinished)", "1.86 (unfinished)"], "moved_with_spin": false, "rise_in_the_cell's_pressure_from_start_to_top_GPa": -0.01}, "notes_on_the_results": {"doubts": ["The motion across the top is chiefly that of other atoms, so the barrier of the hopping atom's own step may differ."]}}, {"cell": 3, "solution_energy_eV": {"r²SCAN": -1.21, "PBEsol": -1.7, "RPBE": -1.1}, "barrier_eV": {"r²SCAN": 3.0, "PBEsol": 2.85, "RPBE": 2.78}, "top_over_the_element_eV": {"r²SCAN": 1.79, "PBEsol": 1.14, "RPBE": 1.68}, "end_over_start_eV": {"r²SCAN": 2.01, "PBEsol": 1.85, "RPBE": 1.8}, "log10_of_the_hop's_rate_per_s": {"100 °C": {"r²SCAN": -27.6, "PBEsol": -25.6, "RPBE": -24.7, "spread": 2.9}, "400 °C": {"r²SCAN": -9.3, "PBEsol": -8.2, "RPBE": -7.7, "spread": 1.6}}, "in_r²SCAN": {"start's_distance_from_the_void_Å": 0.7, "at_the_start": {"neighbours": {"N": {"count": 1, "shortest_Å": 2.0, "mean_Å": 2.0}, "W": {"count": 10, "shortest_Å": 2.48, "mean_Å": 2.73}}, "charge_e": 0.02, "volume_Å³": 12.2, "moment_μB": 0.0}, "host_atoms_displaced_over_1_Å_at_the_start": {"N": 1}, "rise_in_the_cell's_pressure_on_insertion_GPa": 1.26, "estimated_change_at_a_relaxed_volume_eV": {"solution_energy": -0.02, "barrier": -0.02}, "at_the_top": {"neighbours": {"N": {"count": 1, "shortest_Å": 1.76, "mean_Å": 1.76}, "W": {"count": 6, "shortest_Å": 2.4, "mean_Å": 2.72}}, "charge_e": 0.7, "volume_Å³": 12.2, "moment_μB": 0.0}, "moving_most_across_the_top": "the guest", "at_the_end": {"neighbours": {"N": {"count": 1, "shortest_Å": 1.92, "mean_Å": 1.92}, "W": {"count": 9, "shortest_Å": 2.45, "mean_Å": 2.7}}, "charge_e": 0.3, "volume_Å³": 11.7, "moment_μB": 0.0}, "jump_Å": 2.62, "neighbours_left_behind": 6, "other_atoms_that_moved_over_1_Å": ["W 2.2"], "band": [[0.0, 0.0], [0.0, 0.1], [0.1, 0.32], [0.2, 1.42], [0.5, 2.07], [0.9, 2.51], [1.6, 3.12], [2.3, 2.56], [2.6, 2.2]], "other_bands'_tops_eV": ["3.23", "3.33", "4.39 (unfinished)", "4.83 (unfinished)", "3.52 (unfinished)"], "moved_with_spin": false, "rise_in_the_cell's_pressure_from_start_to_top_GPa": 0.52}}], "run_times": ["a search for paths on the learned potential PET-MAD-S 1.6 (101 atoms): 4,109 s on 16 vCPUs (Intel Xeon).", "r²SCAN relaxations and elastic bands in our DFT code, for a guest in a void, 20 runs (101 atoms): 15 to 105 s each on one H100.", "searches for saddles and their ends with a learned potential, and not DFT, 9 runs (101 atoms): 83 to 150 s each on one shared H100.", "searches for lower electronic states, and single points in r²SCAN, PBEsol and RPBE, in our DFT code, 8 runs (100 to 101 atoms): 33 to 87 s each on one H100.", "a search for paths on the learned potential PET-MAD-S 1.6, 3 runs (101 atoms): 1,800 to 2,768 s each on 4 vCPUs (AMD EPYC, AMD EPYC 9755, Intel Xeon).", "r²SCAN relaxation of an element's crystal in our DFT code (2 atoms): 6 s on 8 vCPUs (AMD EPYC).", "PBEsol relaxation of an element's crystal in our DFT code (2 atoms): 5 s on 8 vCPUs (AMD EPYC).", "RPBE relaxation of an element's crystal in our DFT code (2 atoms): 6 s on 8 vCPUs (AMD EPYC).", "searches for lower electronic states, and single points in r²SCAN, PBEsol and RPBE, in our DFT code, 3 runs (100 atoms): 28 to 32 s each on one H200."]}